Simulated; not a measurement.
{"formula": "TaCo3Ga2", "space_group": "P4/mmm", "property": "magnetic ground state among collinear orders", "method": {"name": "r²SCAN", "program": "dft", "known_error": "On metals of V to Ni other than oxides and halides in our tests, it told rightly whether a magnet has a net moment or is an antiferromagnet in 82 of 96, made strong magnets' net moments 14% too large on average, and gave moments to 13 of 22 that have no magnetic order. Its competing phases and elements may have used any of our builds. Put on one zero, their energies agreed within 0.13 meV per atom in nine of ten, but about one magnetic run in fifty ended in another state."}, "notes": ["The moments are spins alone, and a site's is that within a sphere whose radius is about 0.4 of its atom's shortest bond.", "A label such as Co1 counts that element's sites, in the structure's order.", "The values with spin–orbit coupling rest on a further run, with no atom moved and the spins started along c. All the others leave it out.", "r²SCAN puts the magnetic metals Cr, Fe and Co too low in energy beside many of their compounds, so one that has been made can seem unstable, most of all where that element is among its competing phases.", "Plain r²SCAN's moments in the antiferromagnetic metals that we tested were about right where the measured ones are large, but 1 to 2 μB too high where those are about 2 μB or less. Plain r²SCAN also gives moments, small or large, to many metals that have no magnetic order."], "caution": "Some of these results are doubtful; see the notes after them.", "structure": {"cell": {"a": 2.897, "c": 9.063}, "sites": [["Ta", "1a", 0, 0, 0], ["Co", "1d", 0.5, 0.5, 0.5], ["Co", "2h", 0.5, 0.5, 0.1833], ["Ga", "2g", 0, 0, 0.3425]], "relaxed_in": "r²SCAN", "starting_structure": "a calculated one from the Alexandria database"}, "values": {"magnetic_order": "antiferromagnetic", "kind_of_order_is_decided_in_this_method": true, "net_moment_μB_per_formula_unit": 0.0, "site_moments_μB": {"Co1": [0.82, -0.82], "Co2": [1.3, -1.3]}, "with_spin_orbit": {"sizes_of_spin_moments_μB": {"Co": {"from": 0.8, "to": 1.29}}}, "without_it_on_the_same_k_points": {"sizes_of_spin_moments_μB": {"Co": {"from": 0.8, "to": 1.3}}}, "list_of_orders": [{"order": "the ground state's order (spins opposed in none of the Co1–Co2 pairs at 2.82 Å, half of the Co1–Co1 pairs at 2.94 Å and all of the Co2–Co2 pairs at 3.21 Å)", "energy_meV_per_magnetic_atom": -18.3}, {"order": "spins opposed in none of the Co1–Co2 pairs at 2.82 Å, all of the Co1–Co1 pairs at 2.94 Å and all of the Co2–Co2 pairs at 3.21 Å", "energy_meV_per_magnetic_atom": -13.9}, {"order": "spins opposed in none of the Co1–Co2 pairs at 2.82 Å, half of the Co1–Co1 pairs at 2.94 Å and none of the Co2–Co2 pairs at 3.21 Å", "energy_meV_per_magnetic_atom": -7.5}, {"order": "spins opposed in all of the Co1–Co2 pairs at 2.82 Å, none of the Co1–Co1 pairs at 2.94 Å and none of the Co2–Co2 pairs at 3.21 Å", "energy_meV_per_magnetic_atom": 0}]}, "ground_state": {"method": "r²SCAN", "program": "dft", "energy_above_hull_meV_per_atom": 108}, "notes_on_the_results": {"notes": ["By their coarse meshes of k-points, the list's energies can be several meV off.", "Another structure of this formula, one from Alexandria in space group P-3m1, lies 74 meV per atom below the crystal.", "Spins are parallel out to 2.87 Å, and opposed in half of the Co1–Co1 pairs at 2.90 Å and in half of the Co2–Co2 pairs at 2.90 Å.", "This is the lowest state found from 14 collinear starts. The list's distances and energies, per Co, are from rougher runs with fewer k-points, on the structure relaxed from parallel spins. With the two compared states relaxed and with the full k-points, this state lies 29 meV per Co below the state that parallel spins led to. Some spins of a parallel start turned over by themselves, so there is no relaxed parallel state to compare with. The list leaves out further states, from +7.0 up.", "In its magnetic order, a distortion strains the crystal by up to 2.2%, which is averaged out in the structure that is given."]}}